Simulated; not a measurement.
{"formula": "BaMgRhIn2", "space_group": "P4/mmm", "property": "optical response and colour of a metal", "method": {"name": "r²SCAN", "program": "dft", "known_error": "In our tests on 21 metals, its reflectance near 633 nm missed the measured one by 4 percentage points in the median, but by 19 to 28 in copper, TiN and AuAl₂, and in an earlier test by 38 in VN."}, "notes": ["The spectrum is that of independent particles, without local fields or spin–orbit coupling. The free electrons' damping isn't calculated, but taken as 0.1 eV. The transitions between bands are smeared by 0.1 eV, and their lifetimes, which would smooth peaks and dips, are left out.", "A reflectance is a flat surface's at normal incidence, and the colour is that of its mirror reflection in daylight. They and ε are means over polarisations. The film is free-standing and has that mean ε, and the sunlight is AM1.5G. The sphere is far smaller than the wavelength, and a value for a range is a mean over photon energy.", "These are the figures of the magnetic order that is given, and can change much with that order. The plasma energy and colour can be far off if the moments are false.", "The lowest plasmon is taken as the first energy at which ε₁ rises through zero with an ε₂ under 2, or under 5 if that zero is sharp. The strongest peak of energy loss can lie far higher. Over 8 eV ε₁ often grazes zero, so the plasmon can be many eV wide, and another zero could have counted. Its energy hasn't been tested against measurement."], "caution": "The crystal's structure or ground state is in some doubt; see the notes after the results.", "values": {"unscreened_plasma_energy_of_free_electrons_eV": 2.79, "polarisation_of_plasmon_and_onset": "none, as they are those of the mean ε", "lowest_plasmon_eV": 10.98, "interband_onset_eV": null, "reflectance_percent": {"450 nm": 54, "550 nm": 48, "633 nm": 46, "650 nm": 45}, "permittivity_at_633_nm": {"ε1": 8.9, "ε2": 17}, "interband_ε2": {"0.5 eV": 9.9, "0.75 eV": 10, "1 eV": 12, "1.25 eV": 16, "1.5 eV": 16, "2 eV": 16, "3 eV": 13, "5 eV": 4.7}, "colour_CIELAB": {"L*": 75, "a*": -1, "b*": -6, "C*": 6}, "sunlight_absorbed_by_an_opaque_piece_percent": 53, "daylight_through_a_10_nm_film_percent": 24, "width_of_hyperbolic_range_eV": 0.0, "absorption_of_a_small_sphere_in_water_um2_per_um3": {"400 to 700 nm": 14, "700 to 1350 nm": 5.3}, "mean_interband_ε2_from_800_to_2500_nm": 13}, "structure": {"cell": {"a": 5.178, "c": 5.085}, "sites": [["Ba", "1a", 0, 0, 0], ["Mg", "1c", 0.5, 0.5, 0], ["Rh", "1d", 0.5, 0.5, 0.5], ["In", "2e", 0, 0.5, 0.5]], "relaxed_in": "r²SCAN", "starting_structure": "a calculated one from the Alexandria database"}, "ground_state": {"method": "r²SCAN", "program": "dft", "energy_above_hull_meV_per_atom": 80, "magnetic_order": "ferromagnetic"}, "notes_on_the_results": {"notes": ["The mean ε₁ first rises through zero at 0.64 eV, but with an ε₂ of 12 that is too damped to count as a plasmon. The lowest zero that is sharp, or has little loss, is the plasmon at 10.98 eV.", "Up to 8 eV, the mean ε₂ of the transitions between bands has a local peak of 21 at 2.4 eV. It is already over 1 at 0.3 eV, the lowest energy that is looked at, so no onset is given. A clear window, in which it stays under 1 just above the plasmon, is looked for only where the plasmon lies under 5 eV.", "At 633 nm, depending on the polarisation, it reflects 45% across c and 47% along c, a contrast of 2 points.", "The absorption of a small sphere of it in water has no strong, clear peak between 0.5 and 5 eV, but rises to 97 μm² per μm³ by 5 eV. The sphere's plasmon needs ε₁ near −3.5 and a small ε₂.", "From 4.68 eV to 5.38 eV, ε₁ is negative for one polarisation and positive for another, and that is the widest of several such stretches. But to count as hyperbolic it has to be larger in size than ε₂ in both, and no such range is 0.05 eV wide. Within that stretch it comes nearest at 5.12 eV, where ε is −2.3 + 4.4i across c and 0.65 + 5.4i along c.", "The remaining notes are on the crystal's structure and ground state.", "DFT often gives a metal weak moments that the real one lacks, so this one's may not be real."]}, "run_times": {"this_property": ["r²SCAN single point with independent-particle optics (5 atoms, 640 k-points, 320-point k-mesh for the optics, 81 bands, k·p interpolation between the k-points, spin-polarised): 90 s on 4 vCPUs (AMD EPYC)."]}}